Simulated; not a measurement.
{"formula": "KFe2Se3", "space_group": "Cmcm", "property": "phonon spectrum", "method": {"name": "harmonic phonons by finite displacements in r²SCAN", "program": "The DFT code for the forces and phonopy 4.13 for the interpolation, with our own scripts for the force constants and sums", "known_error": "In our tests of r²SCAN on magnetic insulators, mostly with a U, the highest optical frequency at Γ, without any longitudinal shift, was typically 1% from the measured one and at worst 35% (17 crystals), and the entropy, which lacks the spins' part, up to 22% too low (4)."}, "notes": ["The force constants are from frozen waves at 8 distinct wavevectors, on a superlattice that is at least 11 Å across.", "Its magnetic state has less symmetry than its space group, as has any distortion that comes with it, which can split modes, and where it makes two kinds of one named point, the softer is listed.", "The LO–TO splitting is from Born charges and ε∞ found by perturbation theory with PBEsol+U, on the crystal as relaxed in PBEsol+U, with a U of 3.5 eV on Fe, so the longitudinal modes and the highest frequency are less sure than the rest.", "The sums over the modes are given whether or not the crystal survives to each temperature, and leave out anharmonicity, thermal expansion and the spins' part.", "An instability between the calculated wavevectors could be missed, as could a weak one to a uniform strain.", "The Debye temperature is that of a Debye spectrum with the same mean frequency, and can lie far from the usual one, which rests on the sound waves.", "The dispersion's lines are in the reciprocal axes of the conventional cell, and run from Γ up to the wave that doubles the primitive cell. A point with * is interpolated, which is least sure for the lowest branches, and can make a real mode imaginary. At ζ = 0 the longitudinal modes have their shift for that direction. The moments make some equivalent directions unlike. Each line is only one of those, and its indices don't say which.", "Wavevectors q are in the reciprocal axes of the conventional cell. After ≡ comes the shortest equivalent one.", "The remaining notes are on the crystal's structure and ground state.", "r²SCAN can choose the wrong magnetic order, or give one to a crystal that really has none."], "caution": "The crystal's structure or ground state is in some doubt; see the notes after the results.", "structure": {"cell": {"a": 9.346, "b": 11.753, "c": 5.694}, "sites": [["K", "4c", 0, 0.1664, 0.25], ["Fe", "8e", 0.355, 0, 0], ["Se", "4c", 0, 0.6227, 0.25], ["Se", "8g", 0.2185, 0.8849, 0.25]], "relaxed_in": "r²SCAN", "starting_structure": "a calculated one from the Materials Project"}, "values": {"has_imaginary_modes": false, "highest_frequency_cm-1": 317, "optical_frequencies_at_gamma_cm-1": [18, 50, 60, 60, 68, 69, 72, 73, 75, 75, 80, 84, 89, 103, 104, 114, 140, 145, 175, 181, 198, 199, 220, 227, 245, 246, 255, 257, 267, 279, 292, 308, 313], "frequencies_at_zone_boundary_cm-1": {"q = (1, 0, 0) ≡ (0, 1, 0)": [19, 20, 30, 38, 55, 65, 65, 66, 71, 72, 74, 75, 84, 85, 88, 95, 104, 112, 115, 135, 140, 174, 178, 193, 198, 220, 227, 245, 246, 255, 257, 271, 278, 293, 309, 311], "q = (1/2, 1/2, 0)": [22, 23, 29, 41, 50, 51, 56, 65, 70, 71, 74, 81, 82, 83, 85, 94, 104, 111, 114, 138, 141, 175, 181, 196, 198, 220, 227, 245, 248, 255, 256, 271, 279, 292, 304, 317], "q = (1/2, 1/2, 1/2)": [34, 34, 49, 49, 57, 57, 64, 64, 69, 69, 71, 71, 80, 80, 99, 99, 102, 102, 109, 109, 158, 158, 185, 185, 223, 223, 245, 245, 246, 246, 270, 270, 291, 291, 296, 296], "q = (0, 0, 1/2)": [38, 38, 46, 46, 54, 54, 62, 62, 66, 66, 67, 67, 81, 81, 97, 97, 103, 103, 108, 108, 160, 160, 187, 187, 224, 224, 246, 246, 246, 246, 273, 273, 292, 292, 296, 296], "q = (1, 0, 1/2)": [39, 39, 44, 44, 57, 57, 67, 67, 69, 69, 74, 74, 87, 87, 96, 96, 100, 100, 111, 111, 156, 156, 183, 183, 223, 223, 246, 246, 246, 246, 269, 269, 290, 290, 297, 297]}, "dispersion_cm-1": {"(ζ, 0, 0)": {"ζ = 0": [0, 0, 0, 18, 50, 59, 60, 68, 69, 72, 75, 75, 80, 84, 88, 89, 103, 104, 114, 140, 145, 175, 192, 198, 199, 220, 227, 245, 246, 255, 257, 270, 279, 292, 308, 313], "ζ = 1/2*": [21, 23, 31, 39, 50, 50, 56, 62, 72, 74, 75, 81, 82, 82, 85, 94, 103, 110, 115, 137, 141, 174, 182, 196, 198, 220, 227, 245, 247, 255, 256, 272, 279, 292, 303, 317], "ζ = 1": [19, 20, 30, 38, 55, 65, 65, 66, 71, 72, 74, 75, 84, 85, 88, 95, 104, 112, 115, 135, 140, 174, 178, 193, 198, 220, 227, 245, 246, 255, 257, 271, 278, 293, 309, 311]}, "(0, ζ, 0)": {"ζ = 0": [0, 0, 0, 18, 59, 59, 68, 69, 72, 73, 74, 75, 75, 80, 84, 89, 103, 104, 114, 140, 146, 175, 181, 198, 199, 220, 227, 245, 246, 255, 257, 267, 279, 292, 312, 313], "ζ = 1/2*": [14, 20, 21, 31, 54, 62, 64, 67, 71, 73, 74, 78, 81, 84, 84, 92, 104, 107, 115, 138, 143, 174, 179, 196, 198, 220, 227, 245, 246, 255, 257, 269, 279, 292, 311, 312], "ζ = 1": [19, 20, 30, 38, 55, 65, 65, 66, 71, 72, 74, 75, 84, 85, 88, 95, 104, 112, 115, 135, 140, 174, 178, 193, 198, 220, 227, 245, 246, 255, 257, 271, 278, 293, 309, 311]}, "(0, 0, ζ)": {"ζ = 0": [0, 0, 0, 18, 50, 59, 60, 68, 69, 73, 75, 75, 76, 80, 87, 89, 103, 104, 114, 140, 145, 175, 181, 198, 199, 220, 228, 245, 255, 257, 267, 269, 279, 292, 308, 313], "ζ = 1/4*": [17, 24, 33, 50, 53, 58, 60, 61, 63, 68, 72, 77, 80, 80, 84, 86, 105, 105, 108, 134, 146, 173, 179, 196, 208, 224, 234, 247, 251, 253, 270, 275, 276, 292, 304, 306], "ζ = 1/2": [38, 38, 46, 46, 54, 54, 62, 62, 66, 66, 67, 67, 81, 81, 97, 97, 103, 103, 108, 108, 160, 160, 187, 187, 224, 224, 246, 246, 246, 246, 273, 273, 292, 292, 296, 296]}}, "density_of_states": {"bin_width_cm-1": 20, "percent_of_modes": [1, 7, 9, 17, 10, 9, 2, 3, 4, 5, 2, 5, 10, 6, 6, 4]}, "mean_frequency_cm-1": 146, "mean_frequency_by_element_cm-1": {"K": 68, "Fe": 205, "Se": 133}, "debye_temperature_of_the_mean_frequency_K": 281, "widest_gap_cm-1": 0, "zero_point_energy_meV_per_atom": 27.2, "vibrational_free_energy_meV_per_atom": {"50 K": 26, "100 K": 19, "200 K": -6, "298 K": -42, "600 K": -197, "1000 K": -461}, "vibrational_entropy_J_per_K_mol_atoms": {"50 K": 7.5, "100 K": 17.0, "200 K": 30.8, "298 K": 40.0, "600 K": 56.9, "1000 K": 69.6}, "isochoric_heat_capacity_J_per_K_mol_atoms": {"50 K": 10.5, "100 K": 17.2, "200 K": 22.2, "298 K": 23.6, "600 K": 24.6, "1000 K": 24.8}, "isochoric_specific_heat_at_298_K_J_per_g_K": 0.365, "mean_on_site_force_constant_N_per_m": {"K": 11, "Fe": 163, "Se": 114}, "rms_displacement_along_one_axis_at_298_K_Å": {"K": 0.222, "Fe": 0.131, "Se": 0.157}, "rms_displacement_along_one_axis_at_0_K_Å": {"K": 0.082, "Fe": 0.048, "Se": 0.051}, "rms_displacement_by_axis_at_298_K_Å": {"K": {"a": 0.208, "b": 0.258, "c": 0.196}, "Fe": {"a": 0.126, "b": 0.153, "c": 0.11}, "Se": {"a": 0.157, "b": 0.179, "c": 0.132}}}, "ground_state": {"method": "r²SCAN", "program": "dft", "energy_above_hull_meV_per_atom": 0, "magnetic_order": "antiferromagnetic"}, "notes_on_the_results": {"notes": ["The optical frequencies at Γ are without the shift of the longitudinal modes, which takes none above the highest.", "The zone's boundary is listed only where a wave doubles the cell. The softest mode there has 89% of its kinetic energy on Se. Se moves furthest.", "The spectrum has no gap wider than 6 cm⁻¹.", "The forces are those of its calculated antiferromagnetic order at 0 K.", "The remaining notes are on the crystal's structure and ground state.", "Without a U, the gap in r²SCAN of a compound with moments on an open d shell can be several times too narrow."]}, "run_times": {"this_property": ["r²SCAN single point, 92 runs (spin-polarised): from 31 s (24 atoms, 48 k-points) to 1.7 min (48 atoms, 24 k-points) on 16 vCPUs (AMD EPYC), summing to 97 min.", "PBEsol+U single point (24 atoms, 18 k-points, spin-polarised): 29 s on 4 vCPUs (AMD EPYC).", "PBEsol+U single point (24 atoms, 64 k-points, spin-polarised): 18 s on 16 vCPUs (AMD EPYC).", "PBEsol+U relaxation, 2 runs (24 atoms, spin-polarised): 17 s (36 k-points, 2 steps) and 19 s (18 k-points, 6 steps) on 16 vCPUs (AMD EPYC).", "PBEsol+U single point with band energies, 3 runs (24 atoms, 64 k-points, spin-polarised): from 27 s (bands at 16 k-points) to 69 s (bands at 93 k-points) on 16 vCPUs (AMD EPYC), summing to 2.1 min.", "PBEsol+U DFPT permittivity and Born charges with their ground state (24 atoms, 50 k-points, further k-points of its own for the field's response, spin-polarised): 3.6 min on 16 vCPUs (AMD EPYC).", "phonopy, phonon spectrum and thermal properties from given force constants (12 atoms): 4 s on 4 vCPUs (AMD EPYC).", "phonopy, phonon density of states from given force constants (12 atoms): 3 s on 4 vCPUs (AMD EPYC).", "phonopy, phonon dispersion from given force constants (12 atoms): 2 s on 4 vCPUs (AMD EPYC).", "Together these used 28 vCPU-hours."]}}